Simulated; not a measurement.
{"formula": "Hf2FeRu", "space_group": "P4/mmm", "property": "plasma frequency and Fermi velocity", "method": {"name": "r²SCAN", "program": "The DFT code and BoltzTraP2 26.3.1", "known_error": "In our tests on 28 metals, its plasma frequencies missed the measured ones by 13% in the median and were mostly too high, most of all in the magnets Fe and FeSn, at 1.7 and 2.6 times the measured."}, "notes": ["BoltzTraP2 interpolated the bands from 1008 irreducible k-points. The sums over the Fermi surface are at 300 K, without spin–orbit coupling. The plasma frequency is Drude's, unscreened. All electrons are taken to have one mean free path λ, which isn't calculated. Correlations that make electrons heavier are left out.", "These are the figures of the magnetic order that is given, and can change much with that order.", "The remaining notes are on the crystal's structure and ground state.", "r²SCAN puts the magnetic metals Cr, Fe and Co too low in energy beside many of their compounds, so one that has been made can seem unstable, most of all where that element is among its competing phases.", "r²SCAN can give a metal moments that are too large, or that the real one lacks, and can choose the wrong order."], "structure": {"cell": {"a": 4.508, "c": 3.196}, "sites": [["Hf", "2e", 0, 0.5, 0.5], ["Fe", "1a", 0, 0, 0], ["Ru", "1c", 0.5, 0.5, 0]], "relaxed_in": "r²SCAN", "starting_structure": "a calculated one from the Alexandria database"}, "values": {"plasma_frequency_eV": 3.53, "rms_fermi_velocity_1e5_m_per_s": 5.31, "resistivity_times_mean_free_path_1e-16_ohm_m2": 22.6, "lowest_plasma_frequency_eV": 3.27, "highest_plasma_frequency_eV": 4.01, "resistivity_times_mean_free_path_along_best_axis_1e-16_ohm_m2": 18.2, "resistivity_times_mean_free_path_along_worst_axis_1e-16_ohm_m2": 25.6}, "ground_state": {"method": "r²SCAN", "program": "dft", "energy_above_hull_meV_per_atom": 45, "magnetic_order": "antiferromagnetic"}, "notes_on_the_results": {"notes": ["The plasma frequency is 3.27 eV in the ab plane and 4.01 along c, with a root mean square of 3.53. On their own k-mesh, these sums have 0.27 states per eV and atom at the Fermi level.", "The resistivity times λ is 25.6 × 10⁻¹⁶ Ω m² in the ab plane and 18.2 along c, with a harmonic mean of 22.6."]}, "run_times": {"this_property": ["r²SCAN single point with band energies, 8 runs (8 atoms, 640 k-points, spin-polarised): from 15 s (bands at 66 k-points) to 61 s (bands at 320 k-points) on 16 vCPUs (AMD EPYC), summing to 4.8 min.", "BoltzTraP2, band interpolation and Boltzmann transport, 4 runs (8 atoms): from 5 s (12 bands, 66 irreducible k-points) to 16 s (14 bands, 1,008 irreducible k-points) on 4 vCPUs (AMD EPYC), summing to 37 s.", "Together these used 80 vCPU-minutes."]}}